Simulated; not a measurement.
{"formula": "La2Ti2O7", "space_group": "Cmc2_1", "property": "Pockels effect", "method": {"name": "r²SCAN perturbation theory for χ⁽²⁾, the Raman tensors, the Born charges and the vibrations at Γ, in a clamped cell at 0 K and at low optical frequency", "program": "The DFT code, with our own scripts for combining those by Veithen, Gonze and Ghosez's formula", "known_error": "In our tests on ten bulk crystals with gaps over 1.5 eV in r²SCAN, a main entry was typically 16% from the measured one and 0.6 to 1.3 times it, but three or four times off against films of AlN and GaN, and other entries were rougher."}, "notes": ["r is in Voigt's notation, with x, y and z along a, b and c. Symmetry gives the entries that aren't listed, and all change sign in the inverted crystal.", "Each largest value is over all polarisations of the light and directions of the field. The field's sense, which isn't given, is the one that makes r positive, and its parts' signs follow that.", "A field E changes the refractive index n by −n³rE/2.", "The remaining notes are on the crystal's structure and ground state.", "A real form can lie above another if it is made at high pressure or temperature. DFT can also misrank two forms, as r²SCAN puts rutile above anatase, and hcp Co above bcc.", "In a wide-gap oxide of Ti, V, Nb, Ta, Mo or W, the gap in r²SCAN is typically 0 to 15% below the measured edge of absorption, by our tests."], "caution": "The crystal's structure or ground state is in some doubt; see the notes after the results.", "structure": {"cell": {"a": 3.907, "b": 25.595, "c": 5.585}, "sites": [["La", "4a", 0, 0.0524, 0], ["La", "4a", 0, 0.2021, 0.4172], ["Ti", "4a", 0, 0.337, 0.4585], ["Ti", "4a", 0, 0.4391, 0.9979], ["O", "4a", 0, 0.0497, 0.5286], ["O", "4a", 0, 0.1535, 1.0008], ["O", "4a", 0, 0.2805, 0.6737], ["O", "4a", 0, 0.2977, 0.1939], ["O", "4a", 0, 0.3829, 0.8103], ["O", "4a", 0, 0.4078, 0.3178], ["O", "4a", 0, 0.4889, 0.7387]], "relaxed_in": "r²SCAN", "starting_structure": "a measured one from the Crystallography Open Database"}, "values": {"largest_r_pm_per_V": 21.6, "largest_n3r_pm_per_V": 260, "largest_n3r_over_the_permittivity_along_the_field_pm_per_V": 4.86, "of_the_largest_r": {"light_polarised": "at θ = 41° from z and φ = 0° from x", "field": "at θ = 48° from z and φ = 0° from x", "electrons_part_pm_per_V": 1.56, "ions_part_pm_per_V": 20.0, "clamped_permittivity_along_the_field": 58.8, "vibrations_that_give_most": [{"frequency_cm-1": 133, "part_pm_per_V": 5.01, "kinetic_energy": "60% on Ti, 24% on La and 16% on O"}, {"frequency_cm-1": 211, "part_pm_per_V": 4.71, "kinetic_energy": "57% on Ti and 41% on O"}, {"frequency_cm-1": 140, "part_pm_per_V": 2.85, "kinetic_energy": "51% on La and 42% on O"}]}, "of_the_largest_n3r_over_the_permittivity": {"light_polarised": "at θ = 38° from z and φ = 0° from x", "field": "at θ = 25° from z and φ = 0° from x", "refractive_index": 2.29, "r_pm_per_V": 20.0, "electrons_part_pm_per_V": 1.53, "ions_part_pm_per_V": 18.5, "clamped_permittivity_along_the_field": 49.4, "vibrations_that_give_most": [{"frequency_cm-1": 140, "part_pm_per_V": 3.91, "kinetic_energy": "51% on La and 42% on O"}, {"frequency_cm-1": 88, "part_pm_per_V": 3.25, "kinetic_energy": "62% on La, 26% on O and 11% on Ti"}]}, "r_pm_per_V": {"r33": -16.6, "r51": -16.1, "r13": -11.9, "r23": -3.57, "r42": 2.41}, "electrons_parts_pm_per_V": {"r33": -1.38, "r51": -1.02, "r13": -0.98, "r23": 0.21, "r42": 0.2}, "ions_parts_pm_per_V": {"r33": -15.2, "r51": -15.1, "r13": -10.9, "r23": -3.78, "r42": 2.21}, "refractive_indices_for_light_polarised": {"along a": 2.317, "along b": 2.216, "along c": 2.274}}, "ground_state": {"method": "r²SCAN", "program": "dft", "energy_above_hull_meV_per_atom": 6, "magnetic_order": "none"}, "notes_on_the_results": {"notes": ["The electrons' response keeps r²SCAN's own gap, which is about 3.3 eV on its k-mesh, though a mesh can miss the band edges. The cell is clamped, as above its acoustic resonances, so the part that a piezoelectric strain adds is left out.", "The product n³r is largest for about the same light and field as r.", "The remaining notes are on the crystal's structure and ground state.", "The crystal lies 6 meV per atom above another structure of this formula, a measured one (COD 1001022) in space group P2_1."]}, "run_times": {"this_property": ["r²SCAN DFPT Raman tensors and χ⁽²⁾ with their ground state (22 atoms, 15 k-points, 120-point k-mesh for the field's response in a reduced basis): 26 min on 16 vCPUs (Intel Xeon).", "r²SCAN DFPT Γ-point phonons, permittivity and Born charges with their ground state (22 atoms, 40 k-points, 120-point k-mesh for the field's response in a reduced basis): 9.1 min on 16 vCPUs (AMD EPYC).", "Together these used 9.3 vCPU-hours."]}}